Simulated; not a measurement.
{"formula": "AgCN4H4", "space_group": "P-1", "property": "orbital make-up of the electronic states", "method": {"name": "r²SCAN+rVV10, with Löwdin's projections of the states", "program": "our DFT code", "known_error": "In our tests on 61 crystals, our DFT code and VASP agreed within 0.05 eV on a centre and 1 point on a share nine times in ten, but another choice of orbitals often changes a share by 10 to 60% of itself, and typically moves a centre by 0.1 eV, or by 0.3 for an early metal's d and 0.7 for a metal's p."}, "notes": ["Our DFT code projects the states on free atoms' orbitals, made orthogonal by Löwdin's method, and our own script averages over energy, so counts and shares are approximate.", "A shell's centre is the mean energy of the middle 80% of its filled states, over all its element's atoms, and its marks are the means around their 10% and 90% points. Its count includes its share of the bonds, so a formally empty shell has one too.", "Energies are from the valence-band top, and states are counted down to −12 eV. A shell may have gaps between its marks, so its centre is a mean and needn't be a level. Weight in a distant band can pull a mark far out, and the centre too.", "The shares of the highest filled and the lowest empty state are means over any states that are degenerate with them. Those within 0.3 eV can differ, since a flatter band nearby can outweigh that state.", "The remaining notes are on the crystal's structure and ground state.", "r²SCAN makes azides too stable beside N₂. So an azide can seem stable though the real one would release energy by giving off N₂.", "The gap in r²SCAN+rVV10 is typically 20 to 30% too narrow, by our tests."], "caution": "Some of these results are doubtful; see the notes after them.", "structure": {"cell": {"a": 5.626, "b": 5.937, "c": 6.31, "alpha": 67.57, "beta": 73.72, "gamma": 86.89}, "sites": [["Ag", "2i", 0.0712, 0.0669, 0.2413], ["C", "2i", 0.3853, 0.5728, -0.0003], ["N", "2i", 0.1774, 0.4392, 0.2069], ["N", "2i", 0.2057, 0.1759, 0.7732], ["N", "2i", 0.3639, 0.788, 0.4105], ["N", "2i", 0.4222, 0.1913, 0.679], ["H", "2i", 0.0248, 0.5406, 0.2036], ["H", "2i", 0.2163, 0.4263, 0.3593], ["H", "2i", 0.3322, 0.6063, 0.8366], ["H", "2i", 0.4268, 0.7516, -0.0008]], "relaxed_in": "r²SCAN+rVV10", "starting_structure": "a measured one from the Crystallography Open Database"}, "values": {"filled_shells": {"Ag 4d": {"electrons_per_atom": 9.8, "centre_eV": -2.49, "lower_mark_eV": -4.0, "upper_mark_eV": -0.9}, "C 2p": {"electrons_per_atom": 2.9, "centre_eV": -6.08, "lower_mark_eV": -9.3, "upper_mark_eV": -3.5}, "N 2p": {"electrons_per_atom": 3.5, "centre_eV": -5.4, "lower_mark_eV": -8.4, "upper_mark_eV": -0.9}, "H 1s": {"electrons_per_atom": 0.6, "centre_eV": -6.55, "lower_mark_eV": -10.4, "upper_mark_eV": -3.2}}, "shares_within_0.3_eV_of_the_valence_band_top_percent": {"N 2p": 54, "Ag 4d": 39, "H 1s": 1, "the rest": 5}, "shares_within_0.3_eV_of_the_conduction_band_bottom_percent": {"N 2p": 43, "Ag 4d": 3, "H 1s": 2, "C 2p": 1, "the rest": 51}, "shares_of_the_highest_filled_state_percent": {"N 2p": 58, "Ag 4d": 37, "H 1s": 1, "the rest": 4}, "shares_of_the_lowest_empty_state_percent": {"N 2p": 30, "Ag 4d": 5, "H 1s": 3, "C 2p": 1, "the rest": 62}}, "ground_state": {"method": "r²SCAN+rVV10", "program": "our DFT code", "energy_above_hull_meV_per_atom": 302, "magnetic_order": "none"}, "notes_on_the_results": {"notes": ["What a shell has below the lowest energy that is counted, as in the 2s bands of N, O and F, is left out, so its count can be short. That limit may run through a band here, so the marks and centres of H 1s may depend on it.", "The rest of the states lies in shells that aren't named, such as most elements' outer s, or in no orbital, as between the atoms. At the conduction-band bottom it is so large that the named shells are a poor description. Most metals' empty p shells aren't projected on, so their neighbours' counts and shares take in part of that weight.", "The remaining notes are on the crystal's structure and ground state.", "Its volume ends 10% smaller than in the measured structure from which it began."]}, "run_times": {"this_property": ["Our DFT code, r²SCAN+rVV10 single point with density of states (20 atoms, 5×5×5 k-mesh, 1,100-point k-mesh for the density of states): 37 s on 16 vCPUs (AMD EPYC)."]}}